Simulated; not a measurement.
{"formula": "Sr2BiMnSe5", "space_group": "Cmc2_1", "property": "band gap", "method": {"name": "HSE06, without phonons or spin–orbit coupling", "program": "dft", "known_error": "In our tests HSE06 and r²SCAN disagreed on which magnets are half-metals, as on Co₂MnSi and Co₂FeSi, and we have no test of one spin's gap against measurement."}, "notes": ["HSE06 exaggerates a metal's splitting of the spins, and can make a half-metal of one that really has no such gap, or no moments.", "The calculation keeps the crystal's symmetry, so it could miss a gap that needs orbitals or charges to order, or atoms to pair.", "The remaining notes are on the crystal's structure and ground state.", "Without a U, r²SCAN+rVV10 can turn an insulating sulfide or selenide with moments into a metal, as r²SCAN did GaV₄S₈ in our tests, though most such metals had no gap in HSE06 either.", "r²SCAN+rVV10 can give a metal moments that are too large, or that the real one lacks, and can choose the wrong order."], "caution": "The crystal's structure or ground state is in some doubt; see the notes after the results.", "values": {"band_gap_eV": 0.0, "gap_of_one_spin_eV": 2.41}, "structure": {"cell": {"a": 4.18, "b": 18.279, "c": 12.777}, "sites": [["Sr", "4a", 0, 0.1147, 0], ["Sr", "4a", 0, 0.1237, 0.3523], ["Bi", "4a", 0, 0.201, 0.6536], ["Mn", "4a", 0, 0.4494, 0.2636], ["Se", "4a", 0, 0.0227, 0.671], ["Se", "4a", 0, 0.2899, 0.9988], ["Se", "4a", 0, 0.3198, 0.3218], ["Se", "4a", 0, 0.3496, 0.6752], ["Se", "4a", 0, 0.4931, 0.9314]], "relaxed_in": "r²SCAN+rVV10", "starting_structure": "a calculated one from the Alexandria database"}, "ground_state": {"method": "r²SCAN+rVV10", "program": "dft", "energy_above_hull_meV_per_atom": 55, "band_gap_eV": 0.0, "band_gap_with_spin_orbit_eV": 0.0, "magnetic_order": "ferromagnetic", "kind_of_order_is_decided_in_this_method": false}, "notes_on_the_results": {"notes": ["It is a half-metal in HSE06: the minority spin has a gap of 2.41 eV, with the Fermi level about 0.2 eV above the gap's lower edge.", "In r²SCAN+rVV10 it is a half-metal too.", "The remaining notes are on the crystal's structure and ground state.", "The magnetic order is undecided, since the lowest states are too close to rank with confidence."]}, "run_times": {"this_property": ["HSE06 single point with band energies, 2 runs (18 atoms, 60 k-points, bands at 12 k-points, spin-polarised): 3.5 to 8.3 min each on 32 vCPUs (Intel Xeon).", "PBEsol+U single point, 2 runs (18 atoms, 10 k-points, spin-polarised): 24 to 28 s each on 4 vCPUs (Intel Xeon).", "PBEsol+U search for the lowest filling of the orbitals (18 atoms, 10 k-points, spin-polarised, light settings): 71 s on 4 vCPUs (Intel Xeon).", "Together these used 6.4 vCPU-hours."]}}